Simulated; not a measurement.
{"formula": "SrRh6SiP3", "space_group": "P-6m2", "property": "orbital make-up of the electronic states", "method": {"name": "r²SCAN, with Löwdin's projections of the states", "program": "our DFT code", "known_error": "In our tests on 61 crystals, our DFT code and VASP agreed within 0.05 eV on a centre and 1 point on a share nine times in ten, but another choice of orbitals often changes a share by 10 to 60% of itself, and typically moves a centre by 0.1 eV, or by 0.3 for an early metal's d and 0.7 for a metal's p."}, "notes": ["Our DFT code projects the states on free atoms' orbitals, made orthogonal by Löwdin's method, and our own script averages over energy, so counts and shares are approximate.", "A shell's centre is the mean energy of the middle 80% of its filled states, over all its element's atoms, and its marks are the means around their 10% and 90% points. Its count includes its share of the bonds, so a formally empty shell has one too.", "Energies are from the Fermi level, and states are counted down to −12 eV, or −17 for Si 3p and P 3p. A shell may have gaps between its marks, so its centre is a mean and needn't be a level. Weight in a distant band can pull a mark far out, and the centre too.", "Densities of states are of both spins, and are converged to about 5%, except beside narrow peaks and in dips. Those at the Fermi level are averaged over about 0.1 eV, so beside a steep edge they take in its tail.", "The rest of the states lies in shells that aren't named, such as most elements' outer s, or in no orbital, as between the atoms. Most metals' empty p shells aren't projected on, so their neighbours' counts and shares take in part of that weight.", "The empty d shell of Sr is projected on for the shares, and not for the counts.", "The d shell of Sr is wide enough to take in part of the neighbours' states, so its weight at the Fermi level can be too high."], "values": {"filled_shells": {"Rh 4d": {"electrons_per_atom": 8.4, "centre_eV": -3.2, "lower_mark_eV": -5.9, "upper_mark_eV": -1.2}, "Si 3p": {"electrons_per_atom": 2.7, "centre_eV": -4.96, "lower_mark_eV": -6.7, "upper_mark_eV": -2.1}, "P 3p": {"electrons_per_atom": 3.5, "centre_eV": -4.92, "lower_mark_eV": -6.9, "upper_mark_eV": -1.7}}, "states_at_the_fermi_level_per_eV_per_atom": 0.44, "mean_states_per_eV_per_atom_in_ranges_from_the_fermi_level": {"−1.5 to 0 eV": 0.51, "−0.3 to 0 eV": 0.42, "0 to 0.3 eV": 0.46, "0 to 1.5 eV": 0.4}, "shares_at_the_fermi_level_percent": {"Rh 4d": 69, "P 3p": 17, "Sr 4d": 4, "Si 3p": 3, "the rest": 8}, "states_at_the_fermi_level_per_eV_per_atom_of_its_element": {"Sr 4d": 0.2, "Rh 4d": 0.55, "Si 3p": 0.13, "P 3p": 0.27}}, "structure": {"cell": {"a": 7.029, "c": 3.718}, "sites": [["Sr", "1a", 0, 0, 0], ["Rh", "3j", 0.5355, 0.4645, 0], ["Rh", "3k", 0.2004, 0.7996, 0.5], ["Si", "1c", "1/3", "2/3", 0], ["P", "3k", 0.8074, 0.1926, 0.5]], "relaxed_in": "r²SCAN", "starting_structure": "a calculated one from the Open Quantum Materials Database"}, "ground_state": {"method": "r²SCAN", "program": "our DFT code", "energy_above_hull_meV_per_atom": 38, "magnetic_order": "none"}, "notes_on_the_results": {"notes": ["Within 1.5 eV of the Fermi level the density of states, per eV and atom and averaged over about 0.1 eV, is highest (1.14) at the lower end of that range. Within 1.5 eV of the Fermi level it is lowest (0.10) at +1.15 eV."]}, "run_times": {"this_property": ["Our DFT code, r²SCAN single point with density of states, 2 runs (11 atoms, 360 k-points, 2,178-point k-mesh for the density of states): 26 to 29 s each on 16 vCPUs (AMD EPYC).", "Of these, the runs added for the analysis of the shells (methods run: r²SCAN) used 6.9 vCPU-minutes.", "Of these, the runs added for the analysis of the Fermi level (methods run: r²SCAN) used 7.7 vCPU-minutes.", "A calculation may also rest on runs that weren't added for it."]}}